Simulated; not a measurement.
{"formula": "Sr2PdZn6", "space_group": "P-3m1", "property": "optical response and colour of a metal", "method": {"name": "r²SCAN", "program": "dft", "known_error": "In our tests on 21 metals, its reflectance near 633 nm missed the measured one by 4 percentage points in the median, but by 19 to 28 in copper, TiN and AuAl₂, and in an earlier test by 38 in VN."}, "notes": ["The spectrum is that of independent particles, without local fields or spin–orbit coupling. The free electrons' damping isn't calculated, but taken as 0.1 eV. The transitions between bands are smeared by 0.1 eV, and their lifetimes, which would smooth peaks and dips, are left out.", "A reflectance is a flat surface's at normal incidence, and the colour is that of its mirror reflection in daylight. They and ε are means over polarisations. The film is free-standing and has that mean ε, and the sunlight is AM1.5G. The sphere is far smaller than the wavelength, and a value for a range is a mean over photon energy.", "The lowest plasmon is taken as the first energy at which ε₁ rises through zero with an ε₂ under 2, or under 5 if that zero is sharp. The strongest peak of energy loss can lie far higher. Over 8 eV ε₁ often grazes zero, so the plasmon can be many eV wide, and another zero could have counted. Its energy hasn't been tested against measurement."], "values": {"unscreened_plasma_energy_of_free_electrons_eV": 4.74, "least_unscreened_plasma_energy_over_polarisations_eV": 4.33, "polarisation_of_plasmon_and_onset": "across c", "lowest_plasmon_eV": 10.68, "interband_onset_eV": null, "reflectance_percent": {"450 nm": 67, "550 nm": 76, "633 nm": 75, "650 nm": 75}, "permittivity_at_633_nm": {"ε1": -18, "ε2": 18}, "interband_ε2": {"0.5 eV": 105, "0.75 eV": 55, "1 eV": 41, "1.25 eV": 34, "1.5 eV": 28, "2 eV": 16, "3 eV": 6.8, "5 eV": 3.6}, "plasmonic_quality_−ε1/ε2_at_633_nm": 1.0, "colour_CIELAB": {"L*": 89, "a*": -2, "b*": 6, "C*": 7}, "sunlight_absorbed_by_an_opaque_piece_percent": 26, "daylight_through_a_10_nm_film_percent": 28, "width_of_hyperbolic_range_eV": 0.0, "absorption_of_a_small_sphere_in_water_um2_per_um3": {"400 to 700 nm": 21, "700 to 1350 nm": 3.5}, "mean_interband_ε2_from_800_to_2500_nm": 46}, "structure": {"cell": {"a": 5.847, "c": 6.028}, "sites": [["Sr", "2d", "1/3", "2/3", 0.1471], ["Pd", "1a", 0, 0, 0], ["Zn", "6i", 0.1714, 0.8286, 0.6613]], "relaxed_in": "r²SCAN", "starting_structure": "a calculated one from the Alexandria database"}, "ground_state": {"method": "r²SCAN", "program": "dft", "energy_above_hull_meV_per_atom": 82, "magnetic_order": "none"}, "notes_on_the_results": {"notes": ["The free electrons' plasma energy is 4.74 eV (4.9 across c and 4.3 along c). The plasmon is given for light polarised across c, where the crystal conducts best. With the transitions between bands, the lowest plasmon lies at 10.68 eV, where that polarisation's ε₁ rises through zero and ε₂, with the free electrons' part, is 0.94.", "For light polarised across c, the ε₂ of the transitions between bands is already over 1 at 0.3 eV, the lowest energy that is looked at, so no onset is given. A clear window, in which it stays under 1 just above the plasmon, is looked for only where the plasmon lies under 5 eV.", "At 633 nm, depending on the polarisation, it reflects 72% across c and 81% along c, a contrast of 9 points.", "The absorption of a small sphere of it in water has no strong, clear peak between 0.5 and 5 eV, but rises to 150 μm² per μm³ by 5 eV. The sphere's plasmon needs ε₁ near −3.5 and a small ε₂."]}, "run_times": {"this_property": ["r²SCAN single point with independent-particle optics (9 atoms, 448 k-points, 125 bands, k·p interpolation between the k-points): 87 s on 4 vCPUs (AMD EPYC)."]}}